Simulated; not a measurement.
{"formula": "InGa7N8", "space_group": "Cm", "property": "point defect", "of": {"defect": "interstitial H"}, "method": {"name": "HSE06 supercell at one k-point, with the atoms held where r²SCAN left them after a search in PBEsol, and corrected for its size", "program": "VASP 6.6.1, with our DFT code for the band gap and the permittivities, and pydefect 0.10.1 for the correction", "known_error": "Hydrogen's levels were 0.09 eV from measured ones on average in eight semiconductors."}, "notes": ["Charges from +1 to −1 were calculated, in a supercell of 64 atoms whose images lie 10.0 Å apart. There, at one mean-value k-point, away from Γ, VASP relaxed eleven defect structures with PBEsol, and then, with r²SCAN, the best at each charge that the defect held. A relaxation stops, often at its first step in the second functional, once it is predicted to gain under 4 meV more in the first or 8 meV in the second, and that gain is counted. One that runs out of steps may have up to 50 meV left. The size correction (after Kumagai and Oba) uses a static permittivity of 10.0 to 11.0 by axis.", "Only its likeliest places were calculated, so a lower one may have been missed. Only the nearest neighbours are listed, so longer bonds may be left out.", "The remaining notes are on the crystal's structure and ground state.", "The gap in r²SCAN is typically 20 to 30% too narrow, by our tests."], "caution": "Some of these results are doubtful; see the notes after them.", "structure": {"cell": {"a": 10.509, "b": 6.455, "c": 7.669, "beta": 133.15}, "sites": [["In", "2a", 0, 0, 0], ["Ga", "2a", 0.0865, 0, 0.6668], ["Ga", "2a", 0.501, 0, 0.0054], ["Ga", "2a", 0.578, 0, 0.6665], ["Ga", "4b", 0.2498, 0.2524, 0.5026], ["Ga", "4b", 0.3363, 0.2496, 0.1729], ["N", "2a", 0.2018, 0, 0.0009], ["N", "2a", 0.2747, 0, 0.6686], ["N", "2a", 0.69, 0, 0.0039], ["N", "2a", 0.7544, 0, 0.6489], ["N", "4b", 0.0246, 0.2636, 0.1807], ["N", "4b", 0.4376, 0.2522, 0.5038]], "relaxed_in": "r²SCAN", "starting_structure": "an ordered model of a disordered alloy, made by putting other elements into a structure from the Materials Project or the Crystallography Open Database and relaxing it with the learned potential PET-OMat"}, "values": {"host_band_gap_eV": 2.69, "stable_charges": [1, -1], "further_charges_may_be_stable": true, "transition_levels": [{"charges": "+1/-1", "above_valence_band_eV": 2.63, "below_conduction_band_eV": 0.06}]}, "ground_state": {"method": "r²SCAN", "program": "our DFT code", "energy_above_hull_meV_per_atom": 30, "magnetic_order": "none"}, "notes_on_the_results": {"notes": ["VASP then ran HSE06 on three of the defect's structures and on the perfect cell, with the atoms held. Those are the states that were stable in r²SCAN or might become so, and the hybrid hasn't tested any other charge. The valence-band top is the perfect cell's highest level, moved by r²SCAN's step from its k-point to the true top, and the gap of 2.7 eV is HSE06's by our DFT code.", "As the Fermi level rises through the gap, the defect's charge goes from +1 to −1. (+1/−1) lies 2.63 eV above the valence-band top and 0.06 eV below the conduction-band bottom. It takes more than one electron at once, but there the charge 0 lies 0.04 eV higher by a hydrogen-like estimate, so near that a negative U isn't shown.", "Counting from the valence-band top, the study from r²SCAN's energies, in the same gap, has (+1/−1) at 2.52 eV.", "At a charge of +1, it has 1 N at 1.04 Å. At a charge of −1, it has 2 Ga at 1.83 Å and 1 In at 1.95 Å.", "The level (+1/−1) lies so near the conduction-band bottom that the charge −1 may not be stable. HSE06 often makes so wide a gap too narrow, by a few tenths of an eV or, in the widest, by over 2 eV, so levels may lie further from one edge or both than is given, and one just inside the true gap may be missed."]}, "run_times": {"this_property": ["Our DFT code, r²SCAN single point (16 atoms, 45 k-points): 10 s on 4 vCPUs (AMD EPYC).", "Our DFT code, HSE06 single point (16 atoms, 45 k-points): 62 s on 16 vCPUs (AMD EPYC).", "Our DFT code, r²SCAN single point with band energies (16 atoms, 100 k-points, bands at 4 k-points): 15 s on 4 vCPUs (AMD EPYC).", "Our DFT code, r²SCAN DFPT Γ-point phonons, permittivity and Born charges with their ground state (16 atoms, 96 k-points, 336-point k-mesh for the density and further k-points of its own for the field's response): 2.1 min on 16 vCPUs (AMD EPYC).", "pydefect, finite-size charge corrections, 13 runs: 2 to 3 s each on 4 vCPUs, summing to 32 s.", "Its runs, timed or not, include those on the perfect crystal, and the semilocal search for the defect's structures."]}}